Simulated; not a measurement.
{"molecule": "GeBr", "what": "The cross section and rate for the ionisation of bromogermylidyne radical by electrons, with its polarisability, in the gas", "formula": "BrGe", "about": "Each species is calculated as one molecule in vacuum, in its lowest form found. Molecules are chosen to fill series, and some have never been made.", "series": ["The ions of MBr, in the gas", "The ions of GeX, in the gas", "The ions of GeHₙBr, in the gas", "The ions of GeMeₙBr, in the gas", "The ions of GeFₙBr, in the gas", "The ions of GeClₙBr, in the gas", "The ions of GeBrₙ, in the gas", "The ions of GeBrIₙ, in the gas"], "method": {"structure": "The lowest form found of the neutral, a doublet, from starts that the learned potential OrbMol-v2 proposed. It was relaxed in ωB97X-D3(BJ), in PySCF.", "cross_section": "The binary-encounter-Bethe (BEB) model of Kim and Rudd (Phys. Rev. A 50, 3954), a formula with no fitted constant, on the binding and kinetic energies of Hartree–Fock orbitals from PySCF 2.15.1. Those are in def2-TZVP. The level with the largest share (95%) of the orbital that ωB97X-D3(BJ)'s ion lacks is moved to ωB97M-V's vertical ionisation energy, as is any that lies above that, and the others keep Hartree–Fock's energies, which are often too deep. The rates depend strongly on those levels, so they're rougher than the peak. It's the total over all the ions that a collision gives, but leaves out excitation followed by autoionisation. Orbitals of like energies are listed together. Atoms beyond Ne have that basis uncontracted, and SBKJC core potentials, after Huo and Kim (Chem. Phys. Lett. 319, 576). Ionisation from those cores is left out.", "on_G₀W₀'s_levels": "The same sum, on ωB97X-D3(BJ)'s orbitals in that basis, with their binding energies from PySCF's G₀W₀ (density-fitted, by analytic continuation), and with no level moved. Each estimates a band of the photoelectron spectrum, without spin–orbit coupling, though beyond about 20 eV a real band often breaks up into satellites. Levels that DFT puts deeper than 40 eV only keep DFT's energies, and are marked so. A level's make-up is Löwdin's, in the free atoms' orbitals. Each spin has levels of its own, which only roughly stand for the ion's multiplets.", "dipole_and_polarisability": "ωB97M-V without its VV10 term, in PySCF, with all electrons in x2c-TZVPPall and diffuse functions. The polarisability is the electronic part alone, from the dipole in small static fields."}, "checks_against_measurements": ["On 13 measured peak cross sections of main-group molecules (etchants, CO2 and halides of Si, Ga, Ge and Sn), BEB on Hartree–Fock's levels is off by a mean of 1.54 Å² (20.6%), and it misses the limits that were set beforehand (20% in values, 50% in their differences, and 85% of those with the right sign). Its mean signed error is -9.8%, and its largest is 3.71 Å². Its differences between related molecules are 38% off, and 10 of the 11 that are clearly not zero have the right sign. On those 13, BEB on G₀W₀'s levels is off by 22.7%, and misses the limits too. On 7 more (alcohols, oxides of nitrogen and C2H2), which are too few to judge, the two are off by 12.5% and 20.6%, or 16.1% and 19.5% with a rough value for SiMe4.", "The rates, and the cross sections away from the peak, aren't checked.", "On 240 measured photoelectron bands up to 20 eV, of 50 small closed-shell molecules with no metal (matched in order), G₀W₀ is off by a mean of 0.24 eV (1.6%) and at most 1.0 eV, which passes the limit of 3% that was set beforehand. On 58 measured first bands of closed shells, many with heavy atoms, G₀W₀ is off by a mean of 0.15 eV (1.3%) and at most 0.5 eV, which passes the limit of 3% that was set beforehand. Radicals' aren't checked.", "On 16 measured polarisabilities (of hydrides, halides, three metallocenes and OsO4), ωB97M-V is off by a mean of 0.31 Å³ (3.6%), which passes the limit of 6% that was set beforehand, as do its trends. It had no case like this one, so this counts as unchecked."], "vertical_ionisation_energy_eV": {"ωB97M-V": 7.38, "PBE0-D3(BJ)": 7.44, "r²SCAN-D4": 7.49, "B2GP-PLYP-D3(BJ)": 7.35, "CCSD(T)": 7.41}, "Hartree–Fock_orbitals_[binding_eV,kinetic_eV,electrons]": [[7.7, 12.7, 1, "moved to the ionisation energy"], [10.8, 15.0, 1], [11.4, 16.5, 4], [12.0, 16.0, 1], [16.3, 11.5, 1], [17.9, 10.5, 1], [27.9, 12.6, 2]], "BEB_cross_section_Å²": {"8 eV": 0.141, "10 eV": 0.593, "12 eV": 1.21, "15 eV": 2.82, "20 eV": 4.9, "30 eV": 7.15, "50 eV": 8.31, "70 eV": 8.11, "100 eV": 7.36, "200 eV": 5.3, "500 eV": 2.88, "1000 eV": 1.69}, "its_peak": {"eV": 53, "Å²": 8.32}, "BEB_rate_coefficient_for_Maxwellian_electrons_m³_per_s": {"kT = 2 eV": {"value": 7.5e-16, "with_the_methods'_highest_and_lowest_ionisation_energies": [7e-16, 7.6e-16]}, "kT = 3 eV": {"value": 4.1e-15, "with_the_methods'_highest_and_lowest_ionisation_energies": [4e-15, 4.2e-15]}, "kT = 5 eV": {"value": 2e-14, "with_the_methods'_highest_and_lowest_ionisation_energies": [1.9e-14, 2e-14]}, "kT = 10 eV": {"value": 7.9e-14, "with_the_methods'_highest_and_lowest_ionisation_energies": [7.8e-14, 7.9e-14]}}, "on_G₀W₀'s_levels": {"G₀W₀_levels_[binding_eV,kinetic_eV,electrons,make-up]": [[7.4, 12.8, 1, "85% Ge 4p"], [10.9, 16.3, 2, "71% Br 4p"], [11.2, 16.5, 4, "81% Br 4p"], [15.7, 11.1, 1, "65% Ge 4s, 29% Br 4p"], [16.5, 10.7, 1, "71% Ge 4s, 22% Br 4p"], [24.0, 12.8, 2, "86% Br 4s"]], "BEB_cross_section_Å²": {"8 eV": 0.129, "10 eV": 0.575, "12 eV": 1.33, "15 eV": 3.01, "20 eV": 5.22, "30 eV": 7.61, "50 eV": 8.78, "70 eV": 8.55, "100 eV": 7.74, "200 eV": 5.55, "500 eV": 3.01, "1000 eV": 1.77}, "its_peak": {"eV": 52, "Å²": 8.79}, "BEB_rate_coefficient_for_Maxwellian_electrons_m³_per_s": {"kT = 2 eV": 7.7e-16, "kT = 3 eV": 4.4e-15, "kT = 5 eV": 2.1e-14, "kT = 10 eV": 8.4e-14}, "agreement": "Its first level, at 7.42 eV, is 2% above ωB97M-V's vertical ionisation energy without its spin–orbit shift. Its peak is 6% above that on Hartree–Fock's levels, and its rate at kT = 3 eV is 5% above theirs."}, "in_ωB97M-V": {"dipole_moment_D": 1.74, "mean_polarisability_Å³": 8.77}, "atoms_in_ωB97X-D3(BJ)_Å": "Ge 0.000 0.000 0.000; Br 1.802 -0.196 -1.437", "run_times": ["ωB97X-D3(BJ) relaxations of a neutral species, with its vibrations, and its single points in four functionals and with spin–orbit coupling, and its ions at that structure, its Hartree–Fock orbitals and its dipole in small fields, in PySCF (2 atoms): 111 s on 4 vCPUs (AMD EPYC).", "ωB97X-D3(BJ) single points of a neutral and its cation, with the neutral's Hartree–Fock orbitals and G0W0 levels, in PySCF (2 atoms): 31 s on 4 vCPUs (Intel Xeon)."]}